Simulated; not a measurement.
{"formula": "CsAgH2", "space_group": "I-42d", "property": "effective masses", "method": {"name": "r²SCAN without spin–orbit coupling or phonons, as the bare bands' conductivity masses, averaged over each edge's carriers at 300 K", "program": "The DFT code and BoltzTraP2 26.3.1", "known_error": "In our tests against HSE06 with spin–orbit coupling, r²SCAN's mean masses were 8% off for the electrons of 12 semiconductors and 13% off for the holes of nine, which were mostly too light."}, "notes": ["A carrier's mass is the harmonic mean over directions.", "The distance to the next band is the least at one k-point, among the states within 0.1 eV of the edge.", "The remaining notes are on the crystal's structure and ground state.", "The gap in r²SCAN is typically 20 to 30% too narrow, by our tests."], "caution": "The crystal's structure or ground state is in some doubt; see the notes after the results.", "values": {"electron_mass_mₑ": 0.26, "electron_density_of_states_mass_mₑ": 0.25, "effective_density_of_conduction_states_at_300_K_per_cm3": 3.1e+18, "conduction_bottom_at": "Γ", "distance_to_the_next_conduction_band_eV": 1.07, "hole_mass_mₑ": 1.9, "hole_masses_by_direction_mₑ": {"in the ab plane": 2.2, "along c": 1.5}, "hole_density_of_states_mass_mₑ": 4.6, "effective_density_of_valence_states_at_300_K_per_cm3": 2.5e+20, "valence_top_at": "Γ", "distance_to_the_next_valence_band_eV": 0.0}, "structure": {"cell": {"a": 6.052, "c": 8.541}, "sites": [["Cs", "4a", 0, 0, 0], ["Ag", "4b", 0, 0, 0.5], ["H", "8d", 0.4803, 0.25, 0.125]], "relaxed_in": "r²SCAN", "starting_structure": "a calculated one from the Alexandria database"}, "ground_state": {"method": "r²SCAN", "program": "dft", "energy_above_hull_meV_per_atom": 10, "magnetic_order": "none"}, "notes_on_the_results": {"notes": ["The remaining notes are on the crystal's structure and ground state.", "Another structure of this formula, one from our own calculations in space group C2/c, lies 9 meV per atom below the crystal."]}, "run_times": {"this_property": ["r²SCAN single point with band energies, 4 runs (8 atoms, 75 k-points): from 9 s (bands at 1 k-point) to 37 s (bands at 167 k-points) on 4 vCPUs (Intel Xeon), summing to 71 s.", "r²SCAN single point with band energies, 3 runs (8 atoms, 75 k-points): from 10 s (bands at 250 k-points) to 14 s (bands at 320 k-points) on 16 vCPUs (AMD EPYC), summing to 34 s.", "BoltzTraP2, band interpolation and Boltzmann transport (8 atoms, 4 bands, 484 irreducible k-points): 17 s on 4 vCPUs (AMD EPYC).", "Together these used 15 vCPU-minutes."]}}